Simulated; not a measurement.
{"formula": "USeBr", "space_group": "P-1", "property": "electric field gradients and quadrupole couplings", "method": {"name": "r²SCAN+rVV10", "program": "dft", "known_error": "In our tests on 74 crystals, none a known magnet or with a U, 83 quadrupole couplings lay typically 10% from the measured ones, but small ones can be far off, and in four salts with nearly degenerate d orbitals Fe's Mössbauer splittings were mostly 1.6 to 3 times too large."}, "notes": ["The gradients are for atoms at rest. Vzz is the tensor's principal value of largest size. A coupling is the size of eQVzz/h, for the isotope's tabulated quadrupole moment Q (Stone, IAEA, INDC(NDS)-0833, 2021). A site's number counts its element's sites in the structure's order.", "Spin–orbit coupling is left out, which can move the gradients at and beside U. In our tests it moved some heavy elements' by next to nothing, and Bi's in Bi₂Se₃ by over half.", "The gradients are those of the magnetic state, whose order, uneven filling of the orbitals or slight distortion can give a site a gradient or an asymmetry that the structure's symmetry forbids. Where it makes a site's atoms differ, the largest is given. An NQR line leaves out the hyperfine field of that order, which would split it.", "The remaining notes are on the crystal's structure and ground state.", "A partly filled 5f shell has several states in r²SCAN, and a calculation can end in one that is up to 0.1 eV per atom above the lowest, with another gap and another ranking of the magnetic orders. An order of the 5f electrons can distort a crystal far more here than it really does: in our tests it strained a cubic one by 3.5%.", "The ground state's moments on uranium are the spins alone, without the orbital moments that spin–orbit coupling brings. The real moments on uranium, and their order, may be quite different, or they may vanish.", "r²SCAN puts the filled 5f levels of uranium too high and the empty ones too low, so the real gap may be much wider than r²SCAN's.", "With spin–orbit coupling a gap in r²SCAN+rVV10 is usually too narrow, so it needn't be nearer the real one than the gap without.", "r²SCAN+rVV10 can choose the wrong magnetic order, or give one to a crystal that really has none."], "caution": "Some of these results are doubtful; see the notes after them.", "structure": {"cell": {"a": 5.684, "b": 7.512, "c": 8.968, "alpha": 90.06, "beta": 90.03, "gamma": 108.15}, "sites": [["U", "2i", 0.1705, 0.3075, 0.1247], ["U", "2i", 0.1729, 0.3099, 0.6264], ["Se", "2i", 0.2766, 0.573, 0.3748], ["Se", "2i", 0.2785, 0.5755, 0.8767], ["Br", "2i", 0.2616, 0.0621, 0.3759], ["Br", "2i", 0.2636, 0.0609, 0.8747]], "relaxed_in": "r²SCAN+rVV10", "starting_structure": "a calculated one from the Alexandria database"}, "values": {"sites": {"U1": {"Vzz_1e21_V_per_m2": null}, "U2": {"Vzz_1e21_V_per_m2": null}, "Se1": {"Vzz_1e21_V_per_m2": 1.74, "asymmetry": 0.89}, "Se2": {"Vzz_1e21_V_per_m2": -1.19, "asymmetry": 0.99}, "Br1": {"Vzz_1e21_V_per_m2": -6.74, "asymmetry": 0.29, "Vzz_axis": "at 70° to its shortest bond (to U)", "isotope": "79Br", "quadrupole_coupling_size_MHz": 50.3, "highest_NQR_line_MHz": 25.5}, "Br2": {"Vzz_1e21_V_per_m2": -6.31, "asymmetry": 0.26, "Vzz_axis": "at 71° to its shortest bond (to U)", "isotope": "79Br", "quadrupole_coupling_size_MHz": 47.1, "highest_NQR_line_MHz": 23.8}}}, "ground_state": {"method": "r²SCAN+rVV10", "program": "dft", "energy_above_hull_meV_per_atom": 50, "magnetic_order": "ferromagnetic", "kind_of_order_is_decided_in_this_method": false}, "notes_on_the_results": {"notes": ["In 10²¹ V/m², Vzz comes out as −4.77 (asymmetry 0.47) at U1 and −4.39 (asymmetry 0.78) at U2. That isn't given as a value, since the f shell may be partly filled, and this calculation can't be relied on for which of its orbitals are filled.", "By Löwdin's projections, Br1's p orbital along the axis of Vzz holds 1.82 electrons, and the two across it 1.75 each on average; Br2's p orbital along the axis of Vzz holds 1.82 electrons, and the two across it 1.75 each on average. These counts move charge from anions to cations, so they compare only between sites with like neighbours, and to about 0.03 electron. In our tests an imbalance of under 0.2 electron followed the gradient poorly.", "Where the asymmetry is near 1, Vzz's sign and axis say little.", "The remaining notes are on the crystal's structure and ground state.", "The crystal's structure is within 0.1 Å of space group P2_1/m.", "The crystal's relaxation began in space group Pmmn with 6 atoms in the primitive cell, and didn't keep that symmetry.", "The magnetic order is undecided, since an order that lay near or below parallel spins in rougher runs has no final run on this structure."]}, "run_times": {"this_property": ["r²SCAN+rVV10 single point with electric field gradients, with its SCF unconverged, 2 runs (24 atoms, 64 k-points, spin-polarised): 18 to 31 min each on 16 vCPUs (Intel Xeon).", "r²SCAN+rVV10 single point with electric field gradients (24 atoms, 64 k-points, spin-polarised): 66 min on 32 vCPUs (Intel Xeon).", "r²SCAN+rVV10 single point, with its SCF unconverged (24 atoms, 64 k-points, spin-polarised): 11 min on 16 vCPUs (Intel Xeon).", "r²SCAN+rVV10 single point (24 atoms, 64 k-points, spin-polarised): 65 min on 32 vCPUs (Intel Xeon).", "Together these used 86 vCPU-hours."]}}